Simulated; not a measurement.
{"formula": "MgGa2O4", "space_group": "Imma", "property": "point defect", "of": {"defect": "Ce on Mg's site"}, "method": {"name": "HSE06 supercell at one k-point, with the atoms held where r²SCAN left them after a search in PBEsol, and corrected for its size", "program": "VASP 6.6.1, with our DFT code for the band gap and the permittivities, and pydefect 0.10.1 for the correction", "known_error": "Levels of a 4f shell weren't checked against measurement, but in r²SCAN Eu's lay 1.1 and 2.9 eV nearer the valence band, in two crystals, than an empirical model of spectra puts them."}, "notes": ["Charges from +2 to 0 were calculated, in a supercell of 84 atoms whose images lie 10.1 Å apart. There, at one mean-value k-point, away from Γ, VASP relaxed ten defect structures with PBEsol, and then, with r²SCAN, the best at each charge that the defect held. A relaxation stops, often at its first step in the second functional, once it is predicted to gain under 4 meV more in the first or 8 meV in the second, and that gain is counted. One that runs out of steps may have up to 50 meV left. The size correction (after Kumagai and Oba) uses a static permittivity of 9.1 to 10.5 by axis.", "The remaining notes are on the crystal's structure and ground state.", "The gap in r²SCAN is typically 20 to 30% too narrow, by our tests."], "caution": "Some of these results are doubtful; see the notes after them.", "structure": {"cell": {"a": 5.814, "b": 5.898, "c": 8.241}, "sites": [["Mg", "4c", 0.25, 0.25, 0.25], ["Ga", "4a", 0, 0, 0], ["Ga", "4e", 0, 0.25, 0.6347], ["O", "8h", 0, 0.009, 0.2375], ["O", "8i", 0.2359, 0.25, 0.0003]], "relaxed_in": "r²SCAN", "starting_structure": "a calculated one from the Materials Project"}, "values": {"stable_charges": null, "transition_levels": null}, "ground_state": {"method": "r²SCAN", "program": "our DFT code", "energy_above_hull_meV_per_atom": 6, "magnetic_order": "none"}, "notes_on_the_results": {"notes": ["VASP then ran HSE06 on three of the defect's structures and on the perfect cell, with the atoms held. Those are the states that were stable in r²SCAN or might become so, with any other spin that lay lowest in PBEsol but that neither of the two could hold, and the hybrid hasn't tested any other charge. The valence-band top is the perfect cell's highest level, moved by r²SCAN's step from its k-point to the true top, and the gap of 4.5 eV is HSE06's by our DFT code.", "Its levels in HSE06 aren't settled, since not every run finished soundly.", "Counting from the valence-band top, the study from r²SCAN's energies, in the same gap, has (+2/+1) at 3.32 eV; (+1/0) not settled.", "These further numbers aren't settled. By HSE06's own states, at +2 and +1, (+2/+1) lies 1.60 eV below the conduction-band bottom.", "The remaining notes are on the crystal's structure and ground state.", "The crystal lies 6 meV per atom above another structure of this formula, one from OQMD in space group P4_122."]}, "run_times": {"this_property": ["Our DFT code, r²SCAN single point (14 atoms, 4×4×4 k-mesh): 5 s on 4 vCPUs (Intel Xeon 6975P-C).", "Our DFT code, HSE06 single point with band energies (14 atoms, 48 k-points, bands at 1 k-point): 23 s on 16 vCPUs (AMD EPYC).", "Our DFT code, r²SCAN single point with band energies (14 atoms, 5×5×5 k-mesh, bands at 4 k-points): 8 s on 4 vCPUs (AMD EPYC).", "Our DFT code, r²SCAN DFPT Γ-point phonons, permittivity and Born charges with their ground state (14 atoms, 4×4×4 k-mesh, further k-points of its own for the field's response): 25 s on 16 vCPUs (AMD EPYC).", "pydefect, finite-size charge corrections, 9 runs: 2 to 4 s each on 4 vCPUs (AMD EPYC), summing to 22 s.", "Its runs, timed or not, include those on the perfect crystal, and the semilocal search for the defect's structures."]}}